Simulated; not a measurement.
{"formula": "Sr2GaSnSe5", "space_group": "Cmc2_1", "property": "orbital make-up of the electronic states", "method": {"name": "r²SCAN+rVV10, with Löwdin's projections of the states", "program": "our DFT code", "known_error": "In our tests on 61 crystals, our DFT code and VASP agreed within 0.05 eV on a centre and 1 point on a share nine times in ten, but another choice of orbitals often changes a share by 10 to 60% of itself, and typically moves a centre by 0.1 eV, or by 0.3 for an early metal's d and 0.7 for a metal's p."}, "notes": ["Our DFT code projects the states on free atoms' orbitals, made orthogonal by Löwdin's method, and our own script averages over energy, so counts and shares are approximate.", "A shell's centre is the mean energy of the middle 80% of its filled states, over all its element's atoms, and its marks are the means around their 10% and 90% points. Its count includes its share of the bonds, so a formally empty shell has one too.", "Energies are from the Fermi level, and states are counted down to −17 eV. A shell may have gaps between its marks, so its centre is a mean and needn't be a level. Weight in a distant band can pull a mark far out, and the centre too.", "Densities of states are of both spins, and are converged to about 5%, except beside narrow peaks and in dips. Those at the Fermi level are averaged over about 0.1 eV, so beside a steep edge they take in its tail.", "The rest of the states lies in shells that aren't named, such as most elements' outer s, or in no orbital, as between the atoms. Most metals' empty p shells aren't projected on, so their neighbours' counts and shares take in part of that weight.", "The empty d shell of Sr is projected on for the shares, and not for the counts.", "The d shell of Sr is wide enough to take in part of the neighbours' states, so its weight at the Fermi level can be too high.", "These states are calculated without spin–orbit coupling, which would split Se 4p and Sn 5p."], "values": {"filled_shells": {"Ga 4s": {"electrons_per_atom": 1.1, "centre_eV": -7.73, "lower_mark_eV": -13.9, "upper_mark_eV": -5.0}, "Ga 4p": {"electrons_per_atom": 1.8, "centre_eV": null, "lower_mark_eV": null, "upper_mark_eV": -2.4}, "Sn 5s": {"electrons_per_atom": 1.6, "centre_eV": -6.39, "lower_mark_eV": -10.7, "upper_mark_eV": -0.2}, "Sn 5p": {"electrons_per_atom": 1.9, "centre_eV": null, "lower_mark_eV": null, "upper_mark_eV": -2.4}, "Se 4p": {"electrons_per_atom": 4.8, "centre_eV": -2.74, "lower_mark_eV": -5.2, "upper_mark_eV": -1.5}}, "states_at_the_fermi_level_per_eV_per_atom": 0.39, "mean_states_per_eV_per_atom_in_ranges_from_the_fermi_level": {"−1.5 to 0 eV": 0.21, "−0.3 to 0 eV": 0.32, "0 to 0.3 eV": 0.26, "0 to 1.5 eV": 0.087}, "shares_at_the_fermi_level_percent": {"Se 4p": 53, "Sn 5s": 28, "Sr 4d": 6, "Sn 5p": 4, "Ga 4s": 2, "Ga 4p": 2, "the rest": 5}, "states_at_the_fermi_level_per_eV_per_atom_of_its_element": {"Sr 4d": 0.11, "Ga 4s": 0.079, "Ga 4p": 0.072, "Sn 5s": 0.98, "Sn 5p": 0.13, "Se 4p": 0.37}}, "structure": {"cell": {"a": 4.073, "b": 18.525, "c": 12.642}, "sites": [["Sr", "4a", 0, 0.112, 0], ["Sr", "4a", 0, 0.124, 0.3643], ["Ga", "4a", 0, 0.4403, 0.2458], ["Sn", "4a", 0, 0.2136, 0.6527], ["Se", "4a", 0, 0.0428, 0.6383], ["Se", "4a", 0, 0.2833, 1.002], ["Se", "4a", 0, 0.3153, 0.3109], ["Se", "4a", 0, 0.3562, 0.6793], ["Se", "4a", 0, 0.498, 0.9095]], "relaxed_in": "r²SCAN+rVV10", "starting_structure": "a calculated one from the Alexandria database"}, "ground_state": {"method": "r²SCAN+rVV10", "program": "our DFT code", "energy_above_hull_meV_per_atom": 37, "magnetic_order": "none"}, "notes_on_the_results": {"notes": ["Part of Ga 4p lies far down, among the s bands, which pull its lower mark down to −13.3 eV, and can pull its centre too, which comes out at −6.34 eV, so neither is given as a value.", "Part of Sn 5p lies far down, among the s bands, which pull its lower mark down to −13.1 eV, and can pull its centre too, which comes out at −5.09 eV, so neither is given as a value.", "Within 1.5 eV of the Fermi level the density of states, per eV and atom and averaged over about 0.1 eV, is highest (0.92) at the lower end of that range. Unaveraged, it is under 0.002, as in a gap or a very light band, from about −1.08 to −0.48 eV."]}, "run_times": {"this_property": ["Our DFT code, r²SCAN+rVV10 single point with density of states, 2 runs (18 atoms, 243 k-points, 1,734-point k-mesh for the density of states): 3.6 to 5.8 min each on 16 vCPUs (AMD EPYC).", "Of these, the runs added for the analysis of the shells (methods run: r²SCAN+rVV10) used 58 vCPU-minutes.", "Of these, the runs added for the analysis of the Fermi level (methods run: r²SCAN+rVV10) used 93 vCPU-minutes.", "A calculation may also rest on runs that weren't added for it."]}}